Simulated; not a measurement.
{"formula": "La5GaSe8", "space_group": "I-4", "property": "band gap", "method": {"name": "HSE06, without phonons or spin–orbit coupling, but for the values that name the coupling", "program": "dft", "known_error": "In our tests on 150 semiconductors to which it gave 1 to 4 eV, HSE06 missed the measured gap by 0.3 eV on average, and was up to about 1 eV too narrow in ionic ones."}, "notes": ["Coordinates of k are in the reciprocal axes of the conventional cell."], "values": {"band_gap_eV": 1.67, "gap_type": "indirect", "valence_top_at": "zone-boundary point k = (0.5, 0.5, 0)", "conduction_bottom_at": "Γ", "least_direct_gap_eV": 2.14, "least_direct_gap_at": "zone-boundary point k = (0.5, 0.5, 0)", "band_gap_with_spin_orbit_eV": 1.67}, "structure": {"cell": {"a": 9.078, "c": 9.039}, "sites": [["La", "2a", 0, 0, 0], ["La", "8g", 0.1309, 0.2482, 0.6206], ["Ga", "2c", 0, 0.5, 0.25], ["Se", "8g", 0.0747, 0.1718, 0.2983], ["Se", "8g", 0.0754, 0.321, 0.9409]], "relaxed_in": "r²SCAN+rVV10", "starting_structure": "a calculated one from the Alexandria database"}, "ground_state": {"method": "r²SCAN+rVV10", "program": "dft", "energy_above_hull_meV_per_atom": 37, "band_gap_eV": 1.34, "magnetic_order": "none"}, "notes_on_the_results": {"notes": ["Spin–orbit coupling doesn't change the gap in r²SCAN on this structure, and so is taken not to change HSE06's."]}, "run_times": {"this_property": ["HSE06 single point with band energies (14 atoms, 45 k-points, bands at 3 k-points): 79 s on 16 vCPUs (AMD EPYC).", "r²SCAN single point, 2 runs (14 atoms): 14 s (3×3×3 k-mesh) and 26 s (96 k-points) on 4 vCPUs (AMD EPYC).", "r²SCAN single point with band energies (14 atoms, 3×3×3 k-mesh, bands at 44 k-points): 15 s on 16 vCPUs (AMD EPYC).", "r²SCAN single point with band energies (14 atoms, 3×3×3 k-mesh, bands at 8 k-points): 16 s on 4 vCPUs (AMD EPYC).", "r²SCAN+SOC single point with band energies (14 atoms, 3×3×3 k-mesh, with a search for the band edges over many further k-points): 62 s on 16 vCPUs (AMD EPYC).", "Together these used 45 vCPU-minutes.", "Of these, the runs added for a study of the band edges with spin–orbit coupling (methods run: r²SCAN, r²SCAN+SOC) used 24 vCPU-minutes.", "A calculation may also rest on runs that weren't added for it."]}}